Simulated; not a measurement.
{"formula": "Al4Sb3As", "space_group": "P-43m", "property": "core-level shift in X-ray photoemission", "of": {"line": "Al 2p", "reference": "aluminium, in space group 225"}, "method": {"name": "r²SCAN without spin–orbit coupling, with a core electron taken out of one atom in a supercell of 32 atoms, and the valence electrons relaxed (ΔSCF). Our own script subtracts the reference crystal's result", "program": "VASP 6.6.1, with our DFT code and pydefect 0.10.1 for a charged supercell's images", "known_error": "In our tests on 31 lines of mostly covalent crystals with a gap and no oxygen or halogen, it missed the measured shifts by 0.3 eV on average, usually too high, and by about 0.9 in diamond, AlN and ZnS, while in ionic oxides most shifts were about 1 eV too high."}, "notes": ["The hole leaves the supercell charged. The screening part includes a correction of +0.22 eV for its periodic images, with the electrons' permittivity of 9.8 that our DFT code gives in r²SCAN.", "Counted from the valence band's top, as the known error's measurements of such crystals are too, a shift tells as much of that top as of the atom's charge. Counted from the Fermi level, as most spectra are, the line would lie higher by up to that top's real distance from the conduction band. The top is r²SCAN's, whose error differs between kinds of state, so a small shift between two crystals with unlike tops may be the functional's.", "If the valence band's top is mainly of the p states of Sb, spin–orbit coupling would raise it, and the shift with it, by tenths of an eV.", "A positive shift is a higher binding energy than the reference's. The initial-state part is from the level's depth in the ground state, and the screening part is positive where the hole is screened less well than in the reference. Satellites, vibrations and surfaces are left out.", "The level's depth is from the crystal's own cell, and the screening part from two runs of the supercell with the same settings, with the hole and without. There the hole's atom is a species of its own, and the others may have softer PAW files.", "The reference was calculated at its measured structure.", "The remaining notes are on the crystal's structure and ground state.", "Without spin–orbit coupling, a narrow gap in r²SCAN+rVV10 of a compound of Sb, Te, Hg or Tl can be too wide as well as too narrow.", "With spin–orbit coupling a gap in r²SCAN+rVV10 is usually too narrow, so it needn't be nearer the real one than the gap without."], "structure": {"cell": {"a": 6.035}, "sites": [["Al", "4e", 0.2402, 0.2402, 0.2402], ["Sb", "3c", 0, 0.5, 0.5], ["As", "1a", 0, 0, 0]], "relaxed_in": "r²SCAN+rVV10", "starting_structure": "an ordered model of a disordered alloy, made by putting other elements into a structure from the Materials Project or the Crystallography Open Database and relaxing it with the learned potential PET-OMat"}, "values": {"binding_energy_from_the_valence_band_top_eV": 72.87, "binding_energy_shift_eV": 0.17, "initial_state_part_eV": -0.26, "screening_part_eV": 0.43, "counted_from": "the valence band's top", "reference_counted_from": "the Fermi level"}, "ground_state": {"method": "r²SCAN+rVV10", "program": "our DFT code", "energy_above_hull_meV_per_atom": 25, "magnetic_order": "none"}, "run_times": {"this_property": ["Our DFT code, r²SCAN DFPT permittivity and Born charges with their ground state (8 atoms, 128 k-points, 432-point k-mesh for the density and further k-points of its own for the field's response): 31 s on 16 vCPUs (AMD EPYC).", "pydefect, image-charge correction: 2 s on 4 vCPUs (AMD EPYC).", "Its runs, timed or not, include those on its reference."]}}